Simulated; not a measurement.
{"material": "amorphous Sc₀.₇Zr₀.₃O₁.₆₅ on Si", "family": "amorphous insulators on silicon, germanium and other cubic channels", "design": {"channel": "Si", "host": "Sc", "guest": "Zr", "share": 0.3, "nitrogen": 0}, "what": "one periodic stack of amorphous Sc₀.₇Zr₀.₃O₁.₆₅ and Si(001), with two interfaces", "formula": "Sc30Zr13O87Si88", "method": "A stack is periodic, with two abrupt interfaces on Si(001), and has no native oxide, interlayer, hydrogen or fixed charge. The insulator has just enough extra anions to take the electrons of the faces' cut bonds. The insulator was melted and quenched between the faces by the learned potential PET-MAD, with every mass set to 25 u, under restraints that keep the channel whole, its back bonds free of anions, the anions apart and the film unpolarised. Then r²SCAN relaxed it for up to about eight steps at one k-point, with the channel's inner planes held, and lined up the two sides by the potentials at their atoms. The insulator's edges are medians over 6 cells of the glass alone, which PET-MAD quenched and r²SCAN relaxed. They are from PBE0 with 1/ε∞ of exact exchange, in one snapshot of PET-MAD's zero-point and 300 K vibrations. The channel's edges are HSE06's at r²SCAN's lattice, with the valence edge raised as spin–orbit coupling raises r²SCAN's. The code is our DFT code, but for the channel's lattice and spin–orbit shift and the glass's ε∞, which are VASP's.", "check_against_measurements": {"summary": "This method failed its check, against internal photoemission from one group on 12 channels and photoemission from seven groups on silicon. Between channels, a change in the insulator's conduction edge over the channel's valence edge was 0.68 eV off (root mean square), where 0.5 was allowed and predicting no change gives 0.70. A change of insulator was 0.69 eV off for electrons, against 0.64, and 0.87 for holes, against 0.92. Without silica, both were about twice as far off as predicting no change. Against internal photoemission, the conduction edges of insulators other than silica lay 0.5 eV too low on silicon, on average, and 0.5 eV too high on germanium. Barriers for holes were 0.7 eV too high on average, and Al₂O₃'s and HfO₂'s on silicon 0.9 to 2.3 eV too high. Nine of the alloy channels weren't compared, SiGe among them. The channel's gap, which the barrier for electrons subtracts, is unchecked, as are the density, the permittivity and the bonds.", "properties": {}}, "caveats": ["The potential feels no long-range field, and it sets where the ions near the interface end up, and so the interface's dipole. Melting eight pairs again in r²SCAN moved their mean barriers by up to 0.7 eV, and the standard errors leave that out.", "A stack has a gap if r²SCAN gives it over 0.3 eV at its one k-point. The others are averaged in, and the mean is unsound if they are the majority.", "By our own rule, a cell is partly crystallised if its cations' strongest Bragg peak is over half a perfect crystal's. Glassy ones have 0.15 to 0.4 of it, and some lie between.", "The hybrid's gaps of these glasses can miss those of real films by about 2 eV either way. Silica's is 9.9 eV against a measured 8.9 (Afanas'ev and Stesmans, 2000)."], "against_photoemission": "This very pair wasn't compared. In the check's Sc₂O₃ on Si, the insulator's conduction edge over the channel's valence edge is 0.33 eV below one group's measured value, and the barrier for holes is 0.51 eV above what follows from that group's gap of the insulator. This design may miss by another amount.", "this_stack": {"electron_barrier_ev": 1.603, "hole_barrier_ev": 3.101, "r2scan_gap_at_one_k_point_ev": 1.271}, "mean_of_all_stacks": {"electron_barrier_ev": 1.398, "hole_barrier_ev": 3.311, "percent_with_a_gap": 100.0}, "partly_crystallised": false, "strongest_bragg_peak_of_the_cations": 0.427, "mean_atom_of_the_channel_faces": {"bonds_to_insulator_anions": 2.0, "bonds_to_insulator_cations": 0.0, "bonds_along_the_face": 0.0, "share_with_under_four_bonds": 0.0}, "largest_force_left_ev_angstrom": 0.153, "quench_ps": 13.8, "structure_from_learned_potential": {"lattice_angstrom": [[10.88, 0.0, 0.0], [0.0, 10.88, 0.0], [0.0, 0.0, 30.559]], "sites_fractional": [["Si", 0.9711, 0.9752, 0.4477], ["Si", 0.269, 0.2705, 0.4458], ["Si", 0.0229, 0.5318, 0.4492], ["Si", 0.2267, 0.7372, 0.4406], ["Si", 0.5309, 0.0212, 0.4489], ["Si", 0.7402, 0.2423, 0.4363], ["Si", 0.4673, 0.4866, 0.4492], ["Si", 0.7677, 0.7636, 0.4458], ["Si", 0.1256, 0.3818, 0.4034], ["Si", 0.38, 0.1257, 0.4041], ["Si", 0.1154, 0.8776, 0.3999], ["Si", 0.3695, 0.6234, 0.4], ["Si", 0.6177, 0.3868, 0.4018], ["Si", 0.8799, 0.1216, 0.3986], ["Si", 0.6262, 0.8738, 0.4023], ["Si", 0.8801, 0.6284, 0.4013], ["Si", 0.0045, 0.2531, 0.3572], ["Si", 0.2509, 0.0024, 0.3583], ["Si", 0.9986, 0.7506, 0.3547], ["Si", 0.2481, 0.4983, 0.3555], ["Si", 0.5, 0.2514, 0.3569], ["Si", 0.749, 0.9982, 0.3557], ["Si", 0.4998, 0.7501, 0.3575], ["Si", 0.7511, 0.5039, 0.3574], ["Si", 0.125, 0.125, 0.3115], ["Si", 0.375, 0.375, 0.3115], ["Si", 0.125, 0.625, 0.3115], ["Si", 0.375, 0.875, 0.3115], ["Si", 0.625, 0.125, 0.3115], ["Si", 0.875, 0.375, 0.3115], ["Si", 0.625, 0.625, 0.3115], ["Si", 0.875, 0.875, 0.3115], ["Si", 0.0, 0.0, 0.267], ["Si", 0.25, 0.25, 0.267], ["Si", 0.0, 0.5, 0.267], ["Si", 0.25, 0.75, 0.267], ["Si", 0.5, 0.0, 0.267], ["Si", 0.75, 0.25, 0.267], ["Si", 0.5, 0.5, 0.267], ["Si", 0.75, 0.75, 0.267], ["Si", 0.125, 0.375, 0.2225], ["Si", 0.375, 0.125, 0.2225], ["Si", 0.125, 0.875, 0.2225], ["Si", 0.375, 0.625, 0.2225], ["Si", 0.625, 0.375, 0.2225], ["Si", 0.875, 0.125, 0.2225], ["Si", 0.625, 0.875, 0.2225], ["Si", 0.875, 0.625, 0.2225], ["Si", 0.0, 0.25, 0.178], ["Si", 0.25, 0.0, 0.178], ["Si", 0.0, 0.75, 0.178], ["Si", 0.25, 0.5, 0.178], ["Si", 0.5, 0.25, 0.178], ["Si", 0.75, 0.0, 0.178], ["Si", 0.5, 0.75, 0.178], ["Si", 0.75, 0.5, 0.178], ["Si", 0.125, 0.125, 0.1335], ["Si", 0.375, 0.375, 0.1335], ["Si", 0.125, 0.625, 0.1335], ["Si", 0.375, 0.875, 0.1335], ["Si", 0.625, 0.125, 0.1335], ["Si", 0.875, 0.375, 0.1335], ["Si", 0.625, 0.625, 0.1335], ["Si", 0.875, 0.875, 0.1335], ["Si", 0.0, 0.999, 0.0862], ["Si", 0.2534, 0.2494, 0.086], ["Si", 0.0068, 0.4947, 0.0897], ["Si", 0.247, 0.7496, 0.0881], ["Si", 0.4943, 0.0074, 0.0892], ["Si", 0.7572, 0.2443, 0.0887], ["Si", 0.5053, 0.4934, 0.0872], ["Si", 0.7542, 0.746, 0.09], ["Si", 0.1299, 0.3764, 0.0415], ["Si", 0.3784, 0.1301, 0.0374], ["Si", 0.1113, 0.862, 0.0402], ["Si", 0.3755, 0.6206, 0.0454], ["Si", 0.6366, 0.3644, 0.0426], ["Si", 0.8831, 0.1294, 0.0399], ["Si", 0.6281, 0.8796, 0.0513], ["Si", 0.8826, 0.6189, 0.0467], ["Si", 0.9957, 0.2723, 0.9922], ["Si", 0.2614, 0.9691, 0.0018], ["Si", 0.0065, 0.7076, 0.9916], ["Si", 0.237, 0.5226, 0.9974], ["Si", 0.5479, 0.2248, 0.991], ["Si", 0.738, 0.0058, 0.0031], ["Si", 0.4905, 0.7681, 0.0088], ["Si", 0.7842, 0.4765, 0.0026], ["O", 0.9314, 0.7065, 0.5503], ["Zr", 0.9261, 0.8934, 0.6815], ["O", 0.6756, 0.6806, 0.5991], ["O", 0.6495, 0.4795, 0.8041], ["Sc", 0.1284, 0.8325, 0.75], ["O", 0.5909, 0.7539, 0.7998], ["O", 0.0065, 0.0382, 0.5791], ["O", 0.3577, 0.9844, 0.5719], ["O", 0.012, 0.0205, 0.4957], ["O", 0.2847, 0.0708, 0.6663], ["O", 0.4485, 0.0212, 0.8184], ["Sc", 0.2828, 0.9304, 0.8235], ["O", 0.5159, 0.0052, 0.7287], ["Zr", 0.0121, 0.3466, 0.7657], ["Sc", 0.6029, 0.6352, 0.6563], ["O", 0.051, 0.019, 0.6633], ["Zr", 0.1346, 0.184, 0.6853], ["Sc", 0.1019, 0.1539, 0.5349], ["O", 0.9221, 0.5783, 0.8278], ["O", 0.95, 0.1974, 0.7223], ["O", 0.6912, 0.9852, 0.7921], ["Sc", 0.2058, 0.1345, 0.913], ["Sc", 0.8928, 0.1666, 0.6033], ["Zr", 0.3195, 0.8188, 0.5405], ["O", 0.1166, 0.3711, 0.819], ["O", 0.6261, 0.2132, 0.8402], ["Zr", 0.5588, 0.9503, 0.5738], ["O", 0.1591, 0.7704, 0.8101], ["Zr", 0.0824, 0.3987, 0.6077], ["O", 0.3968, 0.5805, 0.6517], ["O", 0.7605, 0.9624, 0.703], ["O", 0.2757, 0.754, 0.7169], ["O", 0.2639, 0.9589, 0.7553], ["O", 0.2258, 0.9849, 0.9505], ["Zr", 0.1202, 0.5852, 0.8178], ["Sc", 0.8511, 0.0793, 0.7631], ["O", 0.8636, 0.432, 0.7322], ["O", 0.2122, 0.2071, 0.488], ["O", 0.4893, 0.5427, 0.4979], ["O", 0.1081, 0.5895, 0.6192], ["O", 0.1909, 0.0739, 0.8486], ["Sc", 0.6176, 0.6343, 0.5374], ["O", 0.9902, 0.2711, 0.6477], ["O", 0.5298, 0.979, 0.637], ["O", 0.7857, 0.4162, 0.8868], ["O", 0.7909, 0.645, 0.6737], ["Zr", 0.6544, 0.8424, 0.7431], ["O", 0.4106, 0.0931, 0.9139], ["O", 0.8889, 0.3809, 0.9802], ["O", 0.7991, 0.7246, 0.7585], ["Sc", 0.928, 0.89, 0.5514], ["O", 0.7631, 0.2465, 0.5658], ["O", 0.9898, 0.2785, 0.5594], ["Zr", 0.4471, 0.9161, 0.9255], ["Sc", 0.9069, 0.6113, 0.7237], ["O", 0.2947, 0.6383, 0.5495], ["Sc", 0.7414, 0.6392, 0.8155], ["O", 0.3639, 0.3803, 0.4663], ["O", 0.3049, 0.4768, 0.9536], ["O", 0.6047, 0.4452, 0.6536], ["O", 0.3004, 0.8199, 0.476], ["O", 0.0676, 0.535, 0.7555], ["O", 0.8676, 0.8698, 0.4629], ["Zr", 0.6158, 0.325, 0.6007], ["O", 0.4352, 0.4433, 0.7351], ["O", 0.3899, 0.845, 0.8712], ["O", 0.3824, 0.8721, 0.9922], ["Sc", 0.6824, 0.1358, 0.5211], ["O", 0.8902, 0.2394, 0.8025], ["O", 0.5466, 0.7508, 0.9593], ["O", 0.281, 0.8382, 0.6389], ["Sc", 0.7542, 0.3339, 0.8297], ["Zr", 0.4116, 0.4071, 0.672], ["Sc", 0.613, 0.094, 0.6797], ["Sc", 0.8094, 0.2927, 0.6959], ["O", 0.6292, 0.0983, 0.9826], ["O", 0.5299, 0.9978, 0.5011], ["O", 0.4162, 0.273, 0.8041], ["O", 0.1086, 0.549, 0.8837], ["O", 0.9273, 0.7023, 0.9458], ["O", 0.6928, 0.1947, 0.7357], ["Zr", 0.4604, 0.4533, 0.7998], ["Sc", 0.8491, 0.3976, 0.5367], ["O", 0.0281, 0.7448, 0.6987], ["O", 0.2833, 0.2827, 0.8807], ["O", 0.168, 0.2422, 0.7478], ["O", 0.5384, 0.7753, 0.6984], ["O", 0.6185, 0.9056, 0.901], ["O", 0.8946, 0.8465, 0.6193], ["Sc", 0.3466, 0.4614, 0.5401], ["O", 0.5474, 0.154, 0.5688], ["O", 0.9126, 0.4781, 0.5945], ["O", 0.748, 0.67, 0.8808], ["O", 0.1285, 0.6215, 0.984], ["Sc", 0.9143, 0.5642, 0.8938], ["O", 0.6697, 0.4576, 0.5557], ["Sc", 0.8582, 0.6586, 0.6104], ["O", 0.7166, 0.5539, 0.963], ["Sc", 0.3817, 0.1568, 0.6076], ["O", 0.7088, 0.6973, 0.4875], ["O", 0.7867, 0.2764, 0.4851], ["O", 0.7434, 0.9857, 0.5534], ["Sc", 0.2359, 0.6747, 0.6596], ["O", 0.0714, 0.2181, 0.9508], ["O", 0.4907, 0.2329, 0.6568], ["Sc", 0.629, 0.4556, 0.9162], ["Sc", 0.7287, 0.7677, 0.9365], ["O", 0.6384, 0.1336, 0.4515], ["O", 0.3089, 0.5365, 0.8245], ["O", 0.737, 0.2009, 0.6445], ["Sc", 0.1742, 0.9764, 0.6111], ["O", 0.976, 0.9496, 0.7487], ["O", 0.1399, 0.8344, 0.5602], ["O", 0.5504, 0.2973, 0.9432], ["O", 0.4248, 0.3608, 0.5884], ["Sc", 0.2335, 0.2308, 0.8141], ["Sc", 0.4738, 0.2374, 0.8793], ["Sc", 0.2802, 0.4649, 0.8901], ["O", 0.4841, 0.4345, 0.8745], ["O", 0.225, 0.3455, 0.6599], ["Sc", 0.5725, 0.8981, 0.8388], ["O", 0.9616, 0.4876, 0.4939], ["Sc", 0.1007, 0.6317, 0.552], ["Sc", 0.5563, 0.1292, 0.7826], ["O", 0.5033, 0.7851, 0.5521], ["Zr", 0.3694, 0.9084, 0.6977], ["O", 0.7951, 0.9136, 0.9678], ["O", 0.1708, 0.4408, 0.5518], ["O", 0.1297, 0.6373, 0.4657], ["O", 0.203, 0.166, 0.5914]]}, "structure_after_r2scan": {"lattice_angstrom": [[10.88, 0.0, 0.0], [0.0, 10.88, 0.0], [0.0, 0.0, 30.559]], "sites_fractional": [["Si", 0.9618, 0.9789, 0.4474], ["Si", 0.2673, 0.2668, 0.4464], ["Si", 0.0228, 0.5264, 0.4446], ["Si", 0.2269, 0.735, 0.4427], ["Si", 0.5333, 0.0208, 0.4493], ["Si", 0.7384, 0.2428, 0.4368], ["Si", 0.4637, 0.4832, 0.4502], ["Si", 0.7657, 0.7607, 0.4453], ["Si", 0.1274, 0.3766, 0.4024], ["Si", 0.3805, 0.1244, 0.405], ["Si", 0.1155, 0.8797, 0.4029], ["Si", 0.3688, 0.6227, 0.4012], ["Si", 0.6161, 0.3869, 0.4027], ["Si", 0.8757, 0.1233, 0.3979], ["Si", 0.6237, 0.8719, 0.4028], ["Si", 0.8781, 0.6275, 0.4004], ["Si", 0.0033, 0.2516, 0.3563], ["Si", 0.2505, 0.0015, 0.3588], ["Si", 0.0004, 0.7525, 0.3554], ["Si", 0.2486, 0.4983, 0.3554], ["Si", 0.4997, 0.2503, 0.3571], ["Si", 0.7467, 0.9965, 0.3555], ["Si", 0.4985, 0.7488, 0.3574], ["Si", 0.7494, 0.5022, 0.357], ["Si", 0.125, 0.125, 0.3115], ["Si", 0.375, 0.375, 0.3115], ["Si", 0.125, 0.625, 0.3115], ["Si", 0.375, 0.875, 0.3115], ["Si", 0.625, 0.125, 0.3115], ["Si", 0.875, 0.375, 0.3115], ["Si", 0.625, 0.625, 0.3115], ["Si", 0.875, 0.875, 0.3115], ["Si", 0.0, 0.0, 0.267], ["Si", 0.25, 0.25, 0.267], ["Si", 0.0, 0.5, 0.267], ["Si", 0.25, 0.75, 0.267], ["Si", 0.5, 0.0, 0.267], ["Si", 0.75, 0.25, 0.267], ["Si", 0.5, 0.5, 0.267], ["Si", 0.75, 0.75, 0.267], ["Si", 0.125, 0.375, 0.2225], ["Si", 0.375, 0.125, 0.2225], ["Si", 0.125, 0.875, 0.2225], ["Si", 0.375, 0.625, 0.2225], ["Si", 0.625, 0.375, 0.2225], ["Si", 0.875, 0.125, 0.2225], ["Si", 0.625, 0.875, 0.2225], ["Si", 0.875, 0.625, 0.2225], ["Si", 0.0, 0.25, 0.178], ["Si", 0.25, 0.0, 0.178], ["Si", 0.0, 0.75, 0.178], ["Si", 0.25, 0.5, 0.178], ["Si", 0.5, 0.25, 0.178], ["Si", 0.75, 0.0, 0.178], ["Si", 0.5, 0.75, 0.178], ["Si", 0.75, 0.5, 0.178], ["Si", 0.125, 0.125, 0.1335], ["Si", 0.375, 0.375, 0.1335], ["Si", 0.125, 0.625, 0.1335], ["Si", 0.375, 0.875, 0.1335], ["Si", 0.625, 0.125, 0.1335], ["Si", 0.875, 0.375, 0.1335], ["Si", 0.625, 0.625, 0.1335], ["Si", 0.875, 0.875, 0.1335], ["Si", 0.9988, 0.9999, 0.0865], ["Si", 0.2524, 0.2504, 0.0863], ["Si", 0.005, 0.4964, 0.0899], ["Si", 0.2454, 0.7506, 0.0883], ["Si", 0.494, 0.0076, 0.0892], ["Si", 0.7557, 0.2452, 0.0887], ["Si", 0.5037, 0.4947, 0.0876], ["Si", 0.7523, 0.7478, 0.0901], ["Si", 0.1274, 0.3771, 0.0423], ["Si", 0.3772, 0.1319, 0.0376], ["Si", 0.1085, 0.863, 0.0402], ["Si", 0.3731, 0.621, 0.0457], ["Si", 0.6329, 0.3662, 0.043], ["Si", 0.8807, 0.1294, 0.0401], ["Si", 0.6269, 0.8801, 0.0506], ["Si", 0.8788, 0.6202, 0.047], ["Si", 0.9928, 0.2734, 0.9939], ["Si", 0.2603, 0.9708, 0.0033], ["Si", 0.0016, 0.7079, 0.9921], ["Si", 0.2316, 0.5245, 0.9988], ["Si", 0.5453, 0.2289, 0.9912], ["Si", 0.7345, 0.009, 0.0027], ["Si", 0.4876, 0.7679, 0.0091], ["Si", 0.782, 0.4758, 0.0034], ["O", 0.9519, 0.7192, 0.549], ["Zr", 0.9215, 0.9006, 0.683], ["O", 0.6848, 0.6881, 0.5987], ["O", 0.6355, 0.4801, 0.8074], ["Sc", 0.129, 0.8322, 0.746], ["O", 0.5847, 0.758, 0.8012], ["O", 0.9899, 0.0481, 0.5841], ["O", 0.3707, 0.9933, 0.5701], ["O", 0.982, 0.0326, 0.4965], ["O", 0.2851, 0.0653, 0.6642], ["O", 0.438, 0.0152, 0.8165], ["Sc", 0.2745, 0.929, 0.822], ["O", 0.5099, 0.0002, 0.7274], ["Zr", 0.9904, 0.3439, 0.7657], ["Sc", 0.615, 0.6287, 0.6557], ["O", 0.0507, 0.0231, 0.666], ["Zr", 0.1383, 0.1825, 0.6883], ["Sc", 0.0963, 0.1437, 0.5341], ["O", 0.9131, 0.593, 0.8292], ["O", 0.9178, 0.2153, 0.7204], ["O", 0.6807, 0.9912, 0.7926], ["Sc", 0.1997, 0.1345, 0.9136], ["Sc", 0.8975, 0.1811, 0.6093], ["Zr", 0.3039, 0.8221, 0.5471], ["O", 0.0939, 0.3708, 0.8199], ["O", 0.6113, 0.2162, 0.8407], ["Zr", 0.5563, 0.942, 0.5729], ["O", 0.1551, 0.7658, 0.8058], ["Zr", 0.1117, 0.3831, 0.6071], ["O", 0.4224, 0.5733, 0.6481], ["O", 0.7549, 0.9681, 0.7045], ["O", 0.2702, 0.7585, 0.7058], ["O", 0.2647, 0.9545, 0.7522], ["O", 0.2266, 0.9847, 0.9514], ["Zr", 0.1074, 0.5824, 0.817], ["Sc", 0.8412, 0.0844, 0.7611], ["O", 0.8322, 0.4391, 0.7447], ["O", 0.2035, 0.1963, 0.4859], ["O", 0.4886, 0.5401, 0.4995], ["O", 0.1329, 0.5477, 0.6337], ["O", 0.1857, 0.0744, 0.849], ["Sc", 0.6193, 0.6359, 0.5383], ["O", 0.0132, 0.2756, 0.649], ["O", 0.5269, 0.9732, 0.6378], ["O", 0.7791, 0.4163, 0.8865], ["O", 0.8028, 0.6096, 0.6688], ["Zr", 0.6444, 0.8448, 0.7443], ["O", 0.4038, 0.0962, 0.9132], ["O", 0.8878, 0.3827, 0.9808], ["O", 0.7839, 0.7221, 0.7556], ["Sc", 0.9276, 0.9012, 0.5518], ["O", 0.7678, 0.2448, 0.5673], ["O", 0.9927, 0.2776, 0.5605], ["Zr", 0.435, 0.9181, 0.926], ["Sc", 0.9, 0.6087, 0.7239], ["O", 0.2628, 0.6418, 0.5579], ["Sc", 0.7306, 0.6381, 0.8156], ["O", 0.3621, 0.3761, 0.4672], ["O", 0.2985, 0.4789, 0.9547], ["O", 0.6213, 0.4309, 0.66], ["O", 0.2978, 0.8037, 0.4819], ["O", 0.0536, 0.5285, 0.755], ["O", 0.8638, 0.8683, 0.4612], ["Zr", 0.6211, 0.319, 0.6013], ["O", 0.4353, 0.4384, 0.7354], ["O", 0.3779, 0.8475, 0.8717], ["O", 0.3807, 0.8733, 0.9938], ["Sc", 0.6887, 0.1299, 0.5223], ["O", 0.877, 0.2311, 0.8039], ["O", 0.5393, 0.7465, 0.9592], ["O", 0.2788, 0.8365, 0.6258], ["Sc", 0.7435, 0.3317, 0.8301], ["Zr", 0.421, 0.4003, 0.6723], ["Sc", 0.6124, 0.0896, 0.6792], ["Sc", 0.7568, 0.3232, 0.7018], ["O", 0.629, 0.1048, 0.9822], ["O", 0.5375, 0.9933, 0.5016], ["O", 0.4012, 0.2728, 0.8057], ["O", 0.0988, 0.55, 0.8835], ["O", 0.9219, 0.7029, 0.9461], ["O", 0.6638, 0.2029, 0.737], ["Zr", 0.449, 0.4521, 0.8007], ["Sc", 0.8537, 0.3908, 0.5361], ["O", 0.0095, 0.7503, 0.7017], ["O", 0.2713, 0.2874, 0.8825], ["O", 0.1511, 0.2363, 0.7506], ["O", 0.5474, 0.7676, 0.6963], ["O", 0.6082, 0.9066, 0.9022], ["O", 0.9009, 0.8415, 0.6211], ["Sc", 0.3518, 0.4752, 0.5439], ["O", 0.5541, 0.1561, 0.5697], ["O", 0.9529, 0.4979, 0.5822], ["O", 0.7301, 0.6606, 0.8828], ["O", 0.1236, 0.6223, 0.9841], ["Sc", 0.9062, 0.5655, 0.8947], ["O", 0.682, 0.4613, 0.5601], ["Sc", 0.8686, 0.6598, 0.6079], ["O", 0.714, 0.5531, 0.9638], ["Sc", 0.383, 0.1576, 0.6057], ["O", 0.712, 0.6948, 0.4885], ["O", 0.7871, 0.2778, 0.4855], ["O", 0.7404, 0.9773, 0.554], ["Sc", 0.2604, 0.6667, 0.6481], ["O", 0.0681, 0.2178, 0.9525], ["O", 0.4948, 0.2277, 0.6558], ["Sc", 0.6243, 0.4691, 0.9149], ["Sc", 0.7194, 0.7713, 0.9368], ["O", 0.639, 0.134, 0.453], ["O", 0.2949, 0.5315, 0.8238], ["O", 0.7394, 0.2078, 0.648], ["Sc", 0.1646, 0.9879, 0.6115], ["O", 0.9737, 0.9595, 0.7484], ["O", 0.1383, 0.9031, 0.5527], ["O", 0.5457, 0.304, 0.9435], ["O", 0.4315, 0.3663, 0.5896], ["Sc", 0.217, 0.2361, 0.8165], ["Sc", 0.4643, 0.2459, 0.8818], ["Sc", 0.2716, 0.4703, 0.8914], ["O", 0.4714, 0.4416, 0.8757], ["O", 0.2488, 0.3226, 0.661], ["Sc", 0.5655, 0.9028, 0.8396], ["O", 0.9672, 0.486, 0.492], ["Sc", 0.0748, 0.5887, 0.5383], ["Sc", 0.541, 0.1303, 0.783], ["O", 0.4942, 0.7768, 0.5544], ["Zr", 0.3707, 0.9102, 0.6918], ["O", 0.7901, 0.917, 0.9667], ["O", 0.1842, 0.4233, 0.5472], ["O", 0.1285, 0.6292, 0.4648], ["O", 0.2027, 0.1705, 0.5898]]}, "definitions": "The barrier for holes is the channel's valence edge less the insulator's, and that for electrons is the insulator's conduction edge less the channel's. By our own rule, the glass's valence edge passes over one filled level for every 20 anions, which in oxides usually puts it 0.2 to 0.7 eV under the highest, and with nitrogen can put it further. Its conduction edge passes over up to as many empty levels that are spread over fewer than ten atoms.", "run_times": ["r²SCAN and HSE06 on the channel's crystal in our DFT code (8 atoms): 26 s on 16 vCPUs (Intel Xeon).", "melt, quench and vibrations of the glass with PET-MAD, 6 runs (106 atoms): 1,448 to 1,593 s each on 4 vCPUs (AMD EPYC, Intel Xeon).", "r²SCAN relaxation of the glass in our DFT code, 6 runs (106 atoms): 140 to 406 s each on 16 vCPUs (AMD EPYC, Intel Xeon).", "levels of the glass in our DFT code, once with HSE06 and twice with dielectric-dependent PBE0, 6 runs (106 atoms): 230 to 471 s each on 16 vCPUs (AMD EPYC, Intel Xeon).", "melt and quench of the insulator on the channel with PET-MAD, 10 runs (218 atoms): 555 to 1,508 s each on 16 vCPUs (AMD EPYC, Intel Xeon).", "r²SCAN relaxation of the stack in our DFT code, 10 runs (218 atoms): 106 to 323 s each on 16 vCPUs (AMD EPYC, Intel Xeon)."]}